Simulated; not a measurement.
{"formula": "Na2Ba6Si4O15", "space_group": "P2_1/c", "property": "spin–orbit splittings at the band edges", "method": {"name": "r²SCAN with spin–orbit coupling", "program": "dft", "known_error": "In our tests on 11 semiconductors with no atom heavier than tellurium, r²SCAN's split-off energies were typically 5% under the measured ones (in Carrier and Wei, arXiv:cond-mat/0403409), while its gaps are usually too narrow, and its spin splittings have had only one test against measurement (Sakano et al., arXiv:1205.3005)."}, "notes": ["The bands, and so the gap, were made self-consistent with spin–orbit coupling, with no atom moved.", "The crystal has an inversion, which with time reversal keeps every level twofold, so no band's spins are split.", "Coordinates of k are in the reciprocal axes of the conventional cell.", "The remaining notes are on the crystal's structure and ground state.", "The gap in r²SCAN is typically 20 to 30% too narrow, by our tests."], "values": {"r²SCAN_gap_without_the_coupling_eV": 4.94, "r²SCAN_gap_with_the_coupling_eV": 4.95, "valence_top_at": "zone-boundary point k = (0.5, 0, 0)", "conduction_bottom_at": "Γ", "valence_spin_splitting_meV": 0, "valence_spin_splitting_coefficient_α_eV_Å": 0, "conduction_spin_splitting_meV": 0, "conduction_spin_splitting_coefficient_α_eV_Å": 0}, "structure": {"cell": {"a": 9.537, "b": 7.864, "c": 11.515, "beta": 107.63}, "sites": [["Na", "4e", 0.3216, 0.2484, 0.3308], ["Ba", "4e", 0.0027, 0.505, 0.7748], ["Ba", "4e", 0.3326, 0.5213, 0.5836], ["Ba", "4e", 0.341, 0.0051, 0.5857], ["Si", "4e", 0.0363, 0.2098, 0.0096], ["Si", "4e", 0.3786, 0.7441, 0.3446], ["O", "2a", 0, 0, 0], ["O", "4e", 0.1182, 0.6914, 0.0264], ["O", "4e", 0.133, 0.2458, 0.9187], ["O", "4e", 0.1369, 0.2427, 0.1483], ["O", "4e", 0.2825, 0.5695, 0.3245], ["O", "4e", 0.2898, 0.5756, 0.8177], ["O", "4e", 0.487, 0.747, 0.487], ["O", "4e", 0.4869, 0.7369, 0.2564]], "relaxed_in": "r²SCAN", "starting_structure": "a calculated one from the Materials Project"}, "ground_state": {"method": "r²SCAN", "program": "dft", "energy_above_hull_meV_per_atom": 0, "magnetic_order": "none"}, "notes_on_the_results": {"notes": ["Without the coupling, neither edge is a threefold level that lies clear of the other bands, so no split-off energy is given."]}, "run_times": {"this_property": ["r²SCAN+SOC single point with band energies (54 atoms, 12 k-points, with a search for the band edges over many further k-points): 51 s on 16 vCPUs (AMD EPYC)."]}}